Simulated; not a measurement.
{"material": "amorphous In₈₄W₁₆ oxide", "family": "amorphous oxide semiconductors", "design": {"base": "In", "second": "W", "second_percent": 16, "third": null, "third_percent": 0, "fourth": null, "fourth_percent": 0}, "nominal_atomic_percent": {"In": 30.66, "O": 63.5, "W": 5.84}, "method": "One cell of this glass, which learned potentials quenched from the melt and DFT then relaxed. One cell's values scatter about the glass's. Springs kept the hot anions from pairing. So fast a quench leaves more disorder than a real glass has, and the composition may really crystallise or unmix. VASP then calculated the cells in r²SCAN+rVV10 at one k-point, without spin. A cell counts as relaxed if no force is over 0.15 eV/Å. A learned potential proposes how the ions follow a strain or a field, and directions in which it slides are pinned. That can leave one cell's modulus a fifth too high. The moduli are Voigt's averages, an upper bound. Neighbours are counted within 1.32 times the cation's usual distance to its three nearest anions, and their means are over the cations. The mean bond length averages each kind of bond's median. The formation energy is from the elements' crystals and molecules, whose runs had their own cutoff and k-meshes, with no correction. The electrons' responses are plain r²SCAN's. The spectrum is of independent electrons on a finer mesh, with the empty bands raised by HSE06's shift. Tauc's line is fitted where α is 30,000 to 200,000 per cm, and no gap is given where it ends well below the cells' lowest transitions. The index is at 633 nm, from ε∞ in a finite field, with that spectrum's dispersion.", "check_against_measurements": {"summary": "Against measurements on dense films and bulk glasses of oxides and oxynitrides, this method's mean error, and its root-mean-square error in a change, were: density 1% low and 5% (45 cases); Young's modulus 18% low and 21% (29 cases); index 1% high and 3% (34 cases); dielectric constant κ 3% low and 37% (76 cases); Tauc gap 13% low and 23% (31 cases, and 1 with no value). Over amorphous materials of all sorts, they were 1% high and 2% for 50 bond lengths, and 1% high and 13% for 53 coordination numbers. No formation energy or thermal conductivity was compared.", "properties": {"density": {"bar": "met", "least_change_taken_as_resolved": "12%"}, "Young's modulus": {"bar": "missed, with an error in a change of 21% (23% among films), against a bar of 11% and 64% for predicting no change", "least_change_taken_as_resolved": "26%"}, "refractive index": {"bar": "missed, with an error in a change of 4.1% among films, against a bar of 3.5% and 19% for predicting no change", "least_change_taken_as_resolved": "7%"}, "dielectric constant κ": {"bar": "missed, with an error in a change of 37% (45% among films), against a bar of 15% and 90% for predicting no change", "least_change_taken_as_resolved": "57%"}, "mean bond length": {"bar": "missed, with an error in a change of 2.7% among films, against a bar of 2% and 22% for predicting no change", "least_change_taken_as_resolved": "4%"}, "mean coordination number": {"bar": "missed, with an error in a change of 13% (15% among films), against a bar of 10% and 69% for predicting no change", "least_change_taken_as_resolved": "17%"}}}, "atoms_in_the_cell": {"In": 32, "O": 66, "W": 6}, "density_g_per_cm3": 7.112, "youngs_modulus_gpa": 88.43, "mean_coordination": 5.816, "mean_bond_length_angstrom": 2.12, "formation_energy_ev_per_atom": -1.892, "bulk_modulus_gpa": 97.839, "shear_modulus_gpa": 32.767, "failures": [], "structure_from_the_learned_potential": {"cubic_cell_side_angstrom": 11.148, "positions_angstrom": {"In": [[7.637, 10.494, 6.234], [10.443, 6.371, 4.454], [1.57, 0.192, 10.725], [6.964, 8.145, 10.996], [8.767, 11.088, 10.336], [7.578, 2.308, 7.871], [7.374, 6.149, 2.511], [5.837, 9.216, 3.46], [9.745, 6.343, 10.478], [1.169, 8.371, 10.044], [7.095, 5.53, 8.578], [9.745, 1.905, 5.056], [10.939, 4.203, 1.866], [1.137, 7.885, 2.229], [4.528, 4.641, 6.512], [5.136, 1.042, 5.178], [10.797, 0.382, 7.821], [9.328, 8.079, 7.727], [2.698, 10.438, 7.06], [4.211, 7.982, 8.482], [4.508, 3.554, 3.075], [4.516, 0.927, 1.147], [1.409, 6.399, 7.652], [9.613, 9.021, 1.408], [3.031, 7.573, 5.073], [2.046, 2.726, 8.086], [7.253, 4.166, 4.992], [2.831, 10.958, 3.282], [10.499, 3.163, 10.072], [0.033, 0.904, 2.17], [10.18, 4.55, 7.113], [4.027, 8.08, 1.098]], "O": [[6.366, 4.009, 7.354], [6.434, 1.842, 1.095], [2.784, 3.202, 6.167], [5.991, 7.698, 1.952], [11.03, 4.912, 11.056], [5.442, 6.599, 7.531], [6.4, 4.257, 2.63], [5.759, 2.135, 9.205], [2.605, 8.344, 6.99], [9.003, 1.772, 9.378], [0.7, 10.477, 6.105], [8.693, 5.342, 3.899], [0.293, 2.129, 6.472], [10.687, 10.729, 0.428], [3.442, 1.13, 7.882], [1.411, 10.207, 8.965], [0.137, 2.445, 0.762], [6.641, 10.807, 9.553], [0.284, 4.45, 5.261], [2.565, 6.994, 9.299], [9.039, 4.613, 8.973], [10.568, 6.568, 6.541], [6.644, 10.817, 4.452], [8.722, 3.366, 6.263], [2.863, 5.822, 6.187], [10.936, 2.727, 3.474], [3.567, 5.881, 0.518], [2.522, 3.956, 3.601], [0.96, 10.022, 3.064], [7.939, 6.24, 6.61], [8.982, 0.803, 6.695], [8.43, 7.008, 0.939], [7.887, 2.353, 3.872], [7.927, 9.821, 0.599], [5.296, 3.155, 5.065], [10.912, 7.311, 8.915], [4.501, 10.087, 2.098], [10.138, 0.048, 4.003], [0.887, 8.098, 4.799], [0.744, 4.391, 8.281], [3.412, 4.06, 9.266], [5.047, 8.164, 10.412], [7.44, 7.827, 4.324], [8.726, 3.883, 1.328], [2.272, 0.765, 1.422], [5.931, 5.062, 10.369], [8.946, 1.199, 1.694], [9.554, 10.026, 8.657], [3.996, 0.329, 10.399], [10.096, 8.41, 3.3], [7.181, 8.671, 7.04], [5.804, 5.736, 5.038], [9.52, 9.201, 5.802], [4.167, 3.213, 0.845], [2.22, 8.968, 0.593], [8.082, 7.256, 9.376], [0.706, 1.628, 9.287], [6.219, 0.805, 7.034], [4.398, 1.47, 3.161], [3.655, 10.703, 5.173], [10.988, 7.789, 0.472], [4.593, 9.991, 8.025], [5.039, 8.249, 5.248], [0.383, 5.963, 2.759], [3.075, 7.69, 3.008], [1.714, 1.4, 4.262]], "W": [[4.265, 4.544, 10.765], [5.147, 0.462, 8.939], [6.608, 7.294, 5.845], [1.501, 3.094, 4.831], [7.812, 2.503, 2.028], [10.943, 9.643, 4.727]]}}, "structure_relaxed_by_dft": {"cubic_cell_side_angstrom": 11.085, "positions_angstrom": {"In": [[7.584, 10.415, 6.263], [10.348, 6.349, 4.427], [1.6, 0.146, 10.668], [6.934, 8.147, 10.913], [8.713, 11.072, 10.382], [7.561, 2.303, 7.879], [7.326, 6.086, 2.458], [5.882, 9.185, 3.395], [9.685, 6.289, 10.446], [1.166, 8.301, 9.985], [7.035, 5.49, 8.542], [9.657, 1.858, 5.027], [10.921, 4.202, 1.858], [1.152, 7.846, 2.201], [4.482, 4.585, 6.492], [5.102, 1.035, 5.16], [10.732, 0.334, 7.83], [9.28, 8.046, 7.716], [2.676, 10.375, 7.027], [4.184, 7.919, 8.426], [4.452, 3.536, 3.058], [4.502, 0.936, 1.112], [1.397, 6.351, 7.601], [9.561, 8.98, 1.44], [3.025, 7.539, 5.043], [2.04, 2.702, 8.01], [7.207, 4.131, 4.978], [2.833, 10.867, 3.247], [10.497, 3.163, 10.013], [0.064, 0.921, 2.171], [10.08, 4.554, 7.073], [4.016, 8.053, 1.077]], "O": [[6.315, 3.952, 7.333], [6.41, 1.846, 1.012], [2.779, 3.145, 6.089], [5.959, 7.634, 1.931], [11.041, 4.915, 10.987], [5.393, 6.525, 7.477], [6.348, 4.203, 2.552], [5.759, 2.115, 9.221], [2.573, 8.283, 6.959], [8.988, 1.767, 9.361], [0.685, 10.438, 6.078], [8.627, 5.292, 3.864], [0.323, 2.107, 6.384], [10.638, 10.661, 0.44], [3.463, 1.135, 7.809], [1.383, 10.133, 8.879], [0.198, 2.453, 0.764], [6.612, 10.711, 9.542], [0.268, 4.457, 5.238], [2.558, 6.91, 9.26], [8.966, 4.562, 8.943], [10.483, 6.559, 6.515], [6.63, 10.759, 4.461], [8.671, 3.319, 6.236], [2.836, 5.775, 6.132], [10.827, 2.748, 3.469], [3.495, 5.873, 0.554], [2.476, 3.949, 3.56], [0.946, 9.936, 3.037], [7.871, 6.129, 6.545], [8.943, 0.785, 6.706], [8.394, 6.996, 0.932], [7.843, 2.344, 3.808], [7.845, 9.795, 0.695], [5.274, 3.131, 5.034], [10.844, 7.241, 8.886], [4.519, 10.038, 2.049], [10.054, 0.038, 3.948], [0.895, 8.058, 4.783], [0.714, 4.342, 8.232], [3.402, 4.07, 9.151], [5.022, 8.11, 10.335], [7.416, 7.773, 4.286], [8.686, 3.926, 1.267], [2.276, 0.765, 1.419], [5.875, 5.069, 10.347], [8.912, 1.234, 1.603], [9.464, 9.956, 8.69], [3.928, 0.324, 10.311], [9.979, 8.348, 3.34], [7.149, 8.572, 7.034], [5.736, 5.695, 4.978], [9.457, 9.166, 5.813], [4.095, 3.196, 0.808], [2.23, 8.984, 0.549], [8.03, 7.207, 9.324], [0.732, 1.602, 9.238], [6.185, 0.806, 7.025], [4.406, 1.452, 3.137], [3.621, 10.638, 5.148], [10.934, 7.756, 0.494], [4.584, 9.92, 7.97], [5.028, 8.224, 5.214], [0.395, 5.956, 2.756], [3.081, 7.703, 2.986], [1.663, 1.383, 4.132]], "W": [[4.196, 4.552, 10.696], [5.133, 0.454, 8.881], [6.56, 7.236, 5.796], [1.442, 3.064, 4.786], [7.762, 2.537, 1.964], [10.872, 9.58, 4.7]]}}, "run_times": ["melt and quench on the learned potential PET-MAD-S 1.6 (with VASP's single points, to correct its pressure), 6 runs (99 to 104 atoms): 1,986 to 6,289 s each on 16 vCPUs (AMD EPYC, Intel Xeon).", "r²SCAN+rVV10 relaxation in VASP, 6 runs (99 to 104 atoms): 562 to 5,550 s each on 16 vCPUs (AMD EPYC, Intel Xeon).", "r²SCAN response to a field in VASP, 4 runs (99 to 104 atoms): 1,486 to 4,901 s each on 16 vCPUs (AMD EPYC, Intel Xeon).", "r²SCAN+rVV10 force constants in VASP, 4 runs (99 to 104 atoms): 790 to 7,116 s each on 16 vCPUs (AMD EPYC, Intel Xeon).", "r²SCAN+rVV10 elastic constants in VASP, 6 runs (99 to 104 atoms): 1,754 to 2,369 s each on 16 vCPUs (AMD EPYC, Intel Xeon).", "HSE06 levels in VASP, 4 runs (99 to 104 atoms): 316 to 584 s each on 16 vCPUs (AMD EPYC).", "r²SCAN optical spectrum in VASP, 4 runs (99 to 104 atoms): 1,367 to 2,607 s each on 16 vCPUs (AMD EPYC)."]}